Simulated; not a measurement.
{"formula": "BaTiSi3O9", "space_group": "P-6c2", "property": "pair of antisites", "of": {"defect": "Si and Ti on each other's sites", "charge": 0}, "method": {"name": "r²SCAN supercell, relaxed in a fixed cell", "program": "dft", "known_error": "It wasn't checked against measurement; in our tests larger cells changed it by up to 0.52 eV, and may change it by more where the two atoms aren't neighbours or leave their sites."}, "notes": ["Two nearby atoms of unlike elements, from among Ba, Si and Ti, were exchanged in a supercell of 84 atoms that repeats every 11.5 Å, and all atoms were relaxed in the fixed cell.", "Only the neutral defect was calculated, though in a crystal with a gap a charged one may cost less.", "The remaining notes are on the crystal's structure and ground state.", "In a wide-gap oxide of Ti, V, Nb, Ta, Mo or W, the gap in r²SCAN is typically 0 to 15% below the measured edge of absorption, by our tests."], "values": {"energy_to_exchange_two_nearby_atoms_eV": 1.42}, "structure": {"cell": {"a": 6.653, "c": 9.797}, "sites": [["Ba", "2a", 0, 0, 0], ["Ti", "2c", "1/3", "2/3", 0], ["Si", "6k", 0.448, 0.0443, 0.25], ["O", "6k", 0.4123, 0.2722, 0.25], ["O", "12l", 0.0969, 0.4211, 0.1131]], "relaxed_in": "r²SCAN", "starting_structure": "a measured one from the Crystallography Open Database"}, "ground_state": {"method": "r²SCAN", "program": "dft", "energy_above_hull_meV_per_atom": 0, "magnetic_order": "none"}, "notes_on_the_results": {"notes": ["The cheapest pair is Si–Ti (3.31 Å), whose exchange takes 1.42 eV.", "The mean distance to the atoms that were nearest to each site goes from 1.63 to 1.81 Å with Ti on Si's site (4 O) and from 1.95 to 1.79 Å with Si on Ti's site (6 O).", "The crystal's gap in r²SCAN is 3.69 eV, and the swap leaves no level deep in it, and no free electrons or holes.", "A learned potential (PET-OMat) gave DFT its first guess, and found no other low minimum by pushing the atoms around this pair, leaving aside any in which it goes back. Further pairs were relaxed only with that potential, which puts Ba–Si (3.75 Å) and Ba–Ti (3.84 Å) higher, though it can misrank them."]}, "run_times": {"this_property": ["The learned potential PET-OMat, relaxations of a supercell with an antisite pair (84 atoms, 3 defect positions): 2.3 min on 16 vCPUs (AMD EPYC).", "r²SCAN relaxation in a fixed cell, 2 runs (84 atoms, 9 k-points, 6 steps): 28 s each on 16 vCPUs (AMD EPYC).", "r²SCAN single point, 3 runs (84 atoms): from 31 s to 34 s (both of those: 9 k-points, spin-polarised) on 16 vCPUs (AMD EPYC), summing to 96 s.", "r²SCAN single point, 2 runs (28 atoms): 19 s (3×3×3 k-mesh) and 25 s (48 k-points) on 4 vCPUs (Intel Xeon).", "Together these used 80 vCPU-minutes.", "Its runs, timed or not, include those on the perfect crystal."]}}